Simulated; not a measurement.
{"formula": "AgSbSe2", "space_group": "Pnma", "property": "electric field gradients and quadrupole couplings", "method": {"name": "r²SCAN+rVV10", "program": "dft", "known_error": "In our tests on 74 crystals, 83 quadrupole couplings of various elements lay typically 10% from the measured ones, and within 25% four times in five, though small ones can be far off."}, "notes": ["The gradients are for atoms at rest. Vzz is the tensor's principal value of largest size. A coupling is the size of eQVzz/h, for the isotope's tabulated quadrupole moment Q (Stone, IAEA, INDC(NDS)-0833, 2021). A site's number counts its element's sites in the structure's order.", "Spin–orbit coupling is left out, which can move the gradients at and beside Sb. In our tests it moved some heavy elements' by next to nothing, and Bi's in Bi₂Se₃ by over half.", "The remaining notes are on the crystal's structure and ground state.", "r²SCAN+rVV10 puts Cu's and Ag's filled d levels too high, so such a compound's gap is typically 0.6 to 1.1 eV too narrow, and can close."], "caution": "The crystal's structure or ground state is in some doubt; see the notes after the results.", "values": {"sites": {"Ag": {"Vzz_1e21_V_per_m2": 3.18, "asymmetry": 0.64}, "Sb": {"Vzz_1e21_V_per_m2": -20.2, "asymmetry": 0.05, "Vzz_axis": "at 25° to its shortest bond (to Se)", "isotope": "121Sb", "quadrupole_coupling_size_MHz": 266, "highest_NQR_line_MHz": 79.7}, "Se1": {"Vzz_1e21_V_per_m2": 24.5, "asymmetry": 0.11}, "Se2": {"Vzz_1e21_V_per_m2": -19.3, "asymmetry": 0.25}}}, "structure": {"cell": {"a": 6.458, "b": 4.052, "c": 16.142}, "sites": [["Ag", "4c", 0.2356, 0.25, 0.176], ["Sb", "4c", 0.2416, 0.25, 0.9434], ["Se", "4c", 0.1376, 0.25, 0.5812], ["Se", "4c", 0.328, 0.25, 0.3339]], "relaxed_in": "r²SCAN+rVV10", "starting_structure": "a calculated one from the Open Quantum Materials Database"}, "ground_state": {"method": "r²SCAN+rVV10", "program": "dft", "energy_above_hull_meV_per_atom": 28, "magnetic_order": "none"}, "notes_on_the_results": {"notes": ["Among the atoms of Sb, Vzz lies along 2 different directions.", "By Löwdin's projections, Sb's p orbital along the axis of Vzz holds 0.96 electrons, and the two across it 0.79 each on average. These counts move charge from anions to cations, so they compare only between sites with like neighbours, and to about 0.03 electron. In our tests an imbalance of under 0.2 electron followed the gradient poorly.", "The remaining notes are on the crystal's structure and ground state.", "The crystal lies 28 meV per atom above another structure of this formula, one built by analogy in space group C2/c."]}, "run_times": {"this_property": ["r²SCAN+rVV10 single point with electric field gradients (16 atoms, 100 k-points): 28 s on 16 vCPUs (Intel Xeon).", "r²SCAN+rVV10 single point (16 atoms, 100 k-points): 21 s on 16 vCPUs (Intel Xeon).", "Together these used 13 vCPU-minutes."]}}